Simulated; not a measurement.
{"formula": "Y2GaSb", "space_group": "Cmcm", "property": "plasma frequency and Fermi velocity", "method": {"name": "r²SCAN+rVV10", "program": "The DFT code and BoltzTraP2 26.3.1", "known_error": "In our tests on 28 metals, its plasma frequencies missed the measured ones by 13% in the median and were mostly too high, most of all in the magnets Fe and FeSn, at 1.7 and 2.6 times the measured."}, "notes": ["BoltzTraP2 interpolated the bands from 192 irreducible k-points. The sums over the Fermi surface are at 300 K, without spin–orbit coupling. The plasma frequency is Drude's, unscreened. All electrons are taken to have one mean free path λ, which isn't calculated. Correlations that make electrons heavier are left out."], "values": {"plasma_frequency_eV": 2.41, "rms_fermi_velocity_1e5_m_per_s": 4.51, "resistivity_times_mean_free_path_1e-16_ohm_m2": 39.8, "lowest_plasma_frequency_eV": 1.32, "highest_plasma_frequency_eV": 2.83, "resistivity_times_mean_free_path_along_best_axis_1e-16_ohm_m2": 28.9, "resistivity_times_mean_free_path_along_worst_axis_1e-16_ohm_m2": 128}, "structure": {"cell": {"a": 4.385, "b": 23.253, "c": 4.215}, "sites": [["Y", "4c", 0, 0.0599, 0.25], ["Y", "4c", 0, 0.3216, 0.25], ["Ga", "4c", 0, 0.4644, 0.25], ["Sb", "4c", 0, 0.1885, 0.25]], "relaxed_in": "r²SCAN+rVV10", "starting_structure": "a calculated one from the Alexandria database"}, "ground_state": {"method": "r²SCAN+rVV10", "program": "dft", "energy_above_hull_meV_per_atom": 45, "magnetic_order": "none"}, "notes_on_the_results": {"notes": ["The plasma frequency is 2.83 eV along a, 2.77 along c and 1.32 along b, with a root mean square of 2.41. On their own k-mesh, these sums have 0.29 states per eV and atom at the Fermi level.", "The resistivity times λ is 28.9 × 10⁻¹⁶ Ω m² along c, 30.4 along a and 128 along b, with a harmonic mean of 39.8."]}, "run_times": {"this_property": ["r²SCAN+rVV10 single point with band energies, 3 runs (8 atoms, 200 k-points): from 7 s (bands at 80 k-points) to 16 s (bands at 320 k-points) on 16 vCPUs (AMD EPYC), summing to 33 s.", "BoltzTraP2, band interpolation and Boltzmann transport, 2 runs (8 atoms): 4 s (7 bands, 80 irreducible k-points) and 5 s (6 bands, 192 irreducible k-points) on 4 vCPUs (AMD EPYC).", "Together these used 9.4 vCPU-minutes."]}}